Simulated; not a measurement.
{"formula": "BaH2Br4", "space_group": "Fdd2", "property": "orbital make-up of the electronic states", "method": {"name": "r²SCAN+rVV10, with Löwdin's projections of the states", "program": "our DFT code", "known_error": "In our tests on 61 crystals, our DFT code and VASP agreed within 0.05 eV on a centre and 1 point on a share nine times in ten, but another choice of orbitals often changes a share by 10 to 60% of itself, and typically moves a centre by 0.1 eV, or by 0.3 for an early metal's d and 0.7 for a metal's p."}, "notes": ["Our DFT code projects the states on free atoms' orbitals, made orthogonal by Löwdin's method, and our own script averages over energy, so counts and shares are approximate.", "A shell's centre is the mean energy of the middle 80% of its filled states, over all its element's atoms, and its marks are the means around their 10% and 90% points. Its count includes its share of the bonds, so a formally empty shell has one too.", "Energies are from the valence-band top, and states are counted down to −12 eV, or −17 for Ba 5p and Br 4p. A shell may have gaps between its marks, so its centre is a mean and needn't be a level. Weight in a distant band can pull a mark far out, and the centre too.", "The shares of the highest filled and the lowest empty state are means over any states that are degenerate with them. Those within 0.3 eV can differ, since a flatter band nearby can outweigh that state.", "The rest of the states lies in shells that aren't named, such as most elements' outer s, or in no orbital, as between the atoms. Most metals' empty p shells aren't projected on, so their neighbours' counts and shares take in part of that weight.", "The empty d shell of Ba is projected on for the shares, and not for the counts.", "The d shell of Ba is wide enough to take in part of the neighbours' states, so its weight in the filled states can be too high.", "These states are calculated without spin–orbit coupling, which would split Ba 5p and Br 4p.", "The remaining notes are on the crystal's structure and ground state.", "The gap of a halide in r²SCAN+rVV10 is typically 25 to 35% too narrow, by our tests."], "caution": "The crystal's structure or ground state is in some doubt; see the notes after the results.", "values": {"filled_shells": {"Ba 5p": {"electrons_per_atom": 6.0, "centre_eV": -11.56, "lower_mark_eV": -11.9, "upper_mark_eV": -11.4}, "H 1s": {"electrons_per_atom": 0.6, "centre_eV": -5.01, "lower_mark_eV": -5.3, "upper_mark_eV": -4.7}, "Br 4p": {"electrons_per_atom": 5.5, "centre_eV": -1.43, "lower_mark_eV": -4.0, "upper_mark_eV": -0.4}}, "shares_within_0.3_eV_of_the_valence_band_top_percent": {"Br 4p": 98, "Ba 5d": 1, "the rest": 1}, "shares_within_0.3_eV_of_the_conduction_band_bottom_percent": {"Ba 5d": 66, "H 1s": 15, "Br 4p": 7, "the rest": 12}, "shares_of_the_highest_filled_state_percent": {"Br 4p": 99, "Ba 5d": 1, "the rest": 1}, "shares_of_the_lowest_empty_state_percent": {"Ba 5d": 71, "H 1s": 17, "Br 4p": 4, "the rest": 8}}, "structure": {"cell": {"a": 13.466, "b": 14.747, "c": 7.601}, "sites": [["Ba", "8a", 0, 0, 0], ["H", "16b", -0.0081, 0.2025, 0.3995], ["Br", "16b", 0.0938, 0.1968, -0.0769], ["Br", "16b", 0.0648, 0.1198, 0.3919]], "relaxed_in": "r²SCAN+rVV10", "starting_structure": "a calculated one from the Alexandria database"}, "ground_state": {"method": "r²SCAN+rVV10", "program": "our DFT code", "energy_above_hull_meV_per_atom": 58, "magnetic_order": "none"}, "notes_on_the_results": {"notes": ["The highest energy at which Ba 5p holds most of the states is −11.34 eV, and the next band begins 5.90 eV above that.", "The remaining notes are on the crystal's structure and ground state.", "The crystal's relaxation moved far from the starting structure."]}, "run_times": {"this_property": ["Our DFT code, r²SCAN+rVV10 single point with density of states, 2 runs (14 atoms, 4×4×4 k-mesh, 9×9×9 k-mesh for the density of states): 57 to 60 s each on 16 vCPUs (Intel Xeon).", "Of these, the runs added for the analysis of the shells (methods run: r²SCAN+rVV10) used 15 vCPU-minutes.", "Of these, the runs added for the analysis of the band edges (methods run: r²SCAN+rVV10) used 16 vCPU-minutes.", "A calculation may also rest on runs that weren't added for it."]}}